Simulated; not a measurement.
{"formula": "LaAs2", "space_group": "Cc", "property": "core-level shift in X-ray photoemission", "of": {"line": "La 3d", "reference": "fcc lanthanum, in space group 225"}, "method": {"name": "r²SCAN without spin–orbit coupling, with a core electron taken out of one atom in a supercell of 48 atoms, and the valence electrons relaxed (ΔSCF). Our own script subtracts the reference crystal's result", "program": "VASP 6.6.1, with our DFT code and pydefect 0.10.1 for a charged supercell's images", "known_error": "We have set no line of La against a measurement, and it may miss by more than other elements' did. In our tests on 31 lines of mostly covalent crystals with a gap and no oxygen or halogen, it missed the measured shifts by 0.3 eV on average, usually too high, and by about 0.9 in diamond, AlN and ZnS, while in ionic oxides most shifts were about 1 eV too high."}, "notes": ["The hole leaves the supercell charged. The screening part includes a correction of +0.12 eV for its periodic images, with the electrons' permittivity of 15.5 to 16.5 that our DFT code gives in r²SCAN.", "Counted from the valence band's top, as the known error's measurements of such crystals are too, a shift tells as much of that top as of the atom's charge. Counted from the Fermi level, as most spectra are, the line would lie higher by up to that top's real distance from the conduction band. The top is r²SCAN's, whose error differs between kinds of state, so a small shift between two crystals with unlike tops may be the functional's.", "A real line of La is often split, since a hole can change the filling of the f shell or couple to it, and this gives only one energy for it. The shell needn't screen the hole here as it does in the reference, which can itself shift the line by 1 eV or more. In our tests, a second code's shift was 0.7 eV lower than VASP's for La in LaN, and 1.2 for Ce in CeO₂.", "The sites of La are numbered as the structure lists them, and a value without a site is the mean over its atoms.", "A positive shift is a higher binding energy than the reference's. The initial-state part is from the level's depth in the ground state, and the screening part is positive where the hole is screened less well than in the reference. Satellites, vibrations and surfaces are left out.", "The level's depth is from the crystal's own cell, and the screening part from two runs of the supercell with the same settings, with the hole and without. There the hole's atom is a species of its own, and the others may have softer PAW files.", "The reference was calculated at its structure as relaxed in r²SCAN."], "values": {"binding_energy_shift_eV": 0.35, "initial_state_part_eV": -0.69, "screening_part_eV": 1.04, "binding_energy_shift_by_site_eV": {"La1": 0.4, "La2": 0.34, "La3": 0.3, "La4": 0.34}, "initial_state_part_by_site_eV": {"La1": -0.52, "La2": -0.82, "La3": -0.91, "La4": -0.53}, "screening_part_by_site_eV": {"La1": 0.92, "La2": 1.16, "La3": 1.21, "La4": 0.87}, "counted_from": "the valence band's top", "reference_counted_from": "the Fermi level"}, "structure": {"cell": {"a": 12.981, "b": 14.556, "c": 9.155, "beta": 134.81}, "sites": [["La", "4a", 0, 0.0405, 0], ["La", "4a", 0.1048, 0.4584, 0.304], ["La", "4a", 0.1833, 0.2218, 0.6023], ["La", "4a", 0.3898, 0.1973, 0.2067], ["As", "4a", 0.0803, 0.1286, 0.7864], ["As", "4a", 0.2029, 0.3772, 0.0967], ["As", "4a", 0.2926, 0.1274, 0.4276], ["As", "4a", 0.3136, 0.0256, 0.6752], ["As", "4a", 0.3201, 0.3735, 0.9687], ["As", "4a", 0.3947, 0.3725, 0.6937], ["As", "4a", 0.479, 0.1188, 0.9879], ["As", "4a", 0.4858, 0.2477, 0.6289]], "relaxed_in": "r²SCAN", "starting_structure": "a measured one from the Crystallography Open Database"}, "ground_state": {"method": "r²SCAN", "program": "our DFT code", "energy_above_hull_meV_per_atom": 0, "magnetic_order": "none"}, "notes_on_the_results": {"notes": ["Only the shift is given, since we have no measured line of the reference to set a scale.", "The remaining notes are on the crystal's structure and ground state.", "At its size, the gap in r²SCAN is typically 20 to 40% too narrow, by our tests, and can be under half the real one."]}, "run_times": {"this_property": ["Our DFT code, r²SCAN DFPT permittivity and Born charges with their ground state (24 atoms, 60 k-points, 60-point k-mesh for the density and further k-points of its own for the field's response): 2.9 min on 16 vCPUs (AMD EPYC).", "pydefect, image-charge correction: 2 s on 4 vCPUs (Intel Xeon).", "Its runs, timed or not, include those on its reference."]}}